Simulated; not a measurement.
{"formula": "AgBiF4", "space_group": "P4/mmm", "property": "point defect", "of": {"defect": "Bi on Ag's site"}, "method": {"name": "r²SCAN supercell at one k-point, searched from several starting structures in PBEsol, corrected for its size, and set against HSE06's band edges", "program": "VASP 6.6.1, with our DFT code for the band edges and the permittivity, and pydefect 0.10.1 for the correction"}, "notes": ["Charges from +4 to +2 were calculated, in a supercell of 48 atoms whose images lie 9.8 Å apart. There, at one mean-value k-point, away from Γ, VASP relaxed ten defect structures with PBEsol, and then, with r²SCAN, the best at each charge that the defect held. A relaxation stops, often at its first step in the second functional, once it is predicted to gain under 4 meV more in the first or 8 meV in the second, and that gain is counted. One that runs out of steps may have up to 50 meV left. The size correction (after Kumagai and Oba) uses a static permittivity of 9 to 75 by axis.", "Only the nearest neighbours are listed, so longer bonds may be left out. In such a compound of Bi, HSE06's gap may be too wide as well as too narrow, and the levels' depths err with it. The edges' error also passes into the formation energies of charged states, and of those with a shallow or localised carrier.", "The remaining notes are on the crystal's structure and ground state.", "r²SCAN puts Cu's and Ag's filled d levels too high, so such a compound's gap is typically 1 to 2 eV too narrow, and can close.", "With spin–orbit coupling a gap in r²SCAN is usually too narrow, so it needn't be nearer the real one than the gap without."], "caution": "Some of these results are doubtful; see the notes after them.", "structure": {"cell": {"a": 3.957, "c": 5.816}, "sites": [["Ag", "1a", 0, 0, 0], ["Bi", "1d", 0.5, 0.5, 0.5], ["F", "4i", 0, 0.5, 0.2734]], "relaxed_in": "r²SCAN", "starting_structure": "a calculated one, made by putting other elements into a structure from the Materials Project or the Crystallography Open Database and relaxing it with the learned potential PET-OMat"}, "values": {"host_band_gap_eV": 3.81, "stable_charges": [2], "further_charges_may_be_stable": true, "transition_levels": [], "formation_energy_with_fermi_level_at_valence_band_top_eV": {"+2": -2.02}, "formation_energy_with_fermi_level_in_mid_gap_eV": null, "growth_for_these_energies": {"favours_the_defect": "most", "chemical_potentials_from_elements_at_0_K_eV": {"Bi": -4.47, "Ag": -0.31}, "in_equilibrium_with": ["the phases into which the crystal would decompose, in its place", "solid AgF from our own calculations", "solid AgBi₄F₁₃ (structure by analogy)", "solid Ag₅F₄ from our own calculations"]}, "opposite_growth": {"chemical_potentials_from_elements_at_0_K_eV": {"Bi": -5.31, "Ag": -0.59}, "in_equilibrium_with": ["the phases into which the crystal would decompose, in its place", "solid AgF from our own calculations", "solid AgBi₄F₁₃ (structure by analogy)", "solid Ag₃F₄ (structure by analogy)"], "adds_to_formation_energy_eV": 0.56}}, "ground_state": {"method": "r²SCAN", "program": "our DFT code", "energy_above_hull_meV_per_atom": 19, "magnetic_order": "none"}, "notes_on_the_results": {"notes": ["Aligned by the mean electrostatic potential, HSE06's valence-band top lies 1.08 eV below r²SCAN's, and its conduction-band bottom 0.45 eV above r²SCAN's, whose gap is 2.28 eV with the supercell's settings. These values leave out spin–orbit coupling, which narrows the ground state's gap by 0.49 eV. Unless it is said below, a deep level stays put while those edges move, so its depth changes by that edge's shift.", "It isn't known whether the defect can turn negative. It isn't clear whether one of its orbitals shifts with a band edge from r²SCAN to HSE06, which leaves its formation energy unsettled.", "At a charge of +4, it has 8 F at 2.35 to 2.45 Å, where Ag had 8 F at 2.54 Å. At a charge of +2, it has 8 F at 2.37 Å, where Ag had 8 F at 2.54 Å.", "These energies put the crystal 19 meV per atom above its competing phases of other formulas, which is within the functional's error, so it is taken as level with them, which narrows the chemical potentials' range or fixes them.", "Not every starting structure settled in the search for a distortion that traps an electron at a charge of +4, so a lower state at a charge of +3 may have been missed.", "These further numbers aren't settled. With a calculated band mass of 0.51 free-electron masses, a hydrogen-like model would bind the electron at a charge of +3 by roughly 0.082 eV. With a calculated band mass of 0.51 free-electron masses, a hydrogen-like model would bind the electron at a charge of +1 by roughly 0.02 eV.", "At a charge of +4, but for the move of the valence-band top to HSE06's, holes are bound hardly more deeply than in the perfect crystal, if at all, and may lie on the host. So that charge isn't counted. Whether a charge more positive than +2 is stable isn't known, since that turns on an energy that this method can't give. Whether a charge more negative than +2 is stable isn't known, since that turns on an energy that this method can't give.", "These numbers aren't settled, and are only for information. With the Fermi level at the valence-band top, the formation energy came out at −6.64 eV at a charge of +4, 1.77 eV or less at +1 and 5.57 eV or less at 0. A bound isn't a run's energy, but that of the next charge with a weakly bound carrier added. Counted from the valence-band top, the runs put the level (+4/+2) at 2.31 eV. In mid-gap the formation energy came out at 0.98 eV.", "F₂ is taken as no richer than at 1000 K and 1 bar, and all else is at 0 K. With the Fermi level less than 1.01 eV above the valence-band top its energy is below zero, so it would form until it had pushed the Fermi level back."], "on_the_method": {"known_error": "This sort of defect wasn't checked systematically, but donors' levels deeper than 0.1 eV were 0.4 eV from measured ones on average, and anion vacancies' 0.6 eV; formation energies were 0.5 eV off for Schottky and Frenkel pairs, nearly all in halides, and a like calculation of neutral oxygen vacancies was 0.8 eV off."}}, "run_times": {"this_property": ["Our DFT code, r²SCAN single point, 2 runs (6 atoms): 4 s (96 k-points) and 6 s (392 k-points) on 4 vCPUs (AMD EPYC).", "Our DFT code, HSE06 single point with band energies (6 atoms, 108 k-points, bands at 2 k-points): 16 s on 16 vCPUs (Intel Xeon).", "Our DFT code, r²SCAN single point with band energies (6 atoms, 216 k-points, bands at 4 k-points): 4 s on 4 vCPUs (AMD EPYC).", "Our DFT code, r²SCAN DFPT Γ-point phonons, permittivity and Born charges with their ground state (6 atoms, 150 k-points, further k-points of its own for the field's response): 51 s on 4 vCPUs (Intel Xeon).", "pydefect, finite-size charge corrections, 12 runs: 2 to 4 s each on 4 vCPUs (Intel Xeon), summing to 30 s.", "Its runs, timed or not, include those on the perfect crystal, and any on an element, but not those behind its hull of competing phases."]}}